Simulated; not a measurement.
{"series": "Ions by the loss of NCO from Hf(NCO)ₙ, in the gas", "what_changes": "the number of NCO ligands, n", "about": "These values are gathered from the members' own records, and the series may have further members that aren't given here. A pair of members is compared in the methods that have both. The methods disagree on it if two put it in opposite orders, each by more than any stated margin, and it's otherwise too close to tell if one is within that margin. Signs are counted likewise. A percentage is null where the mean size is within the margin. Agreement between methods doesn't show that they're right.", "quantities": [{"quantity": "the threshold at 0 K of dissociative attachment, with the electron on what is lost, in eV", "methods_and_checks": ["A threshold is the least energy that an electron has to bring for the parts at rest, with no barrier or resonance calculated, and a negative one means that the step gives out energy. Single points in PySCF, in a triple-zeta basis with diffuse functions (quadruple zeta for CCSD(T)), on ωB97X-D3(BJ) structures, with a shared spin–orbit shift and, unless the value is vertical, zero-point energy. A member may never have been made. Each ion has the lowest form that any start reached. Other isomers weren't searched for, and may lie lower. Thresholds of attachment aren't checked against measurements."], "members": [{"member": "e⁻ + Hf(NCO) → Hf + NCO⁻", "note": "One determinant may give only part of the spin–orbit lowering of the free Hf, so thresholds that produce it may be too high.", "ωB97M-V": 1.75, "PBE0-D3(BJ)": 1.83, "r²SCAN-D4": 1.87, "B2GP-PLYP-D3(BJ)": 1.82, "CCSD(T)": 1.74}, {"member": "e⁻ + Hf(NCO)2 → Hf(NCO) + NCO⁻", "ωB97M-V": 1.85, "PBE0-D3(BJ)": 1.96, "r²SCAN-D4": 2.05, "B2GP-PLYP-D3(BJ)": 1.97, "CCSD(T)": 1.82}, {"member": "e⁻ + Hf(NCO)3 → Hf(NCO)2 + NCO⁻", "ωB97M-V": 1.71, "PBE0-D3(BJ)": 1.98, "r²SCAN-D4": 2.13, "B2GP-PLYP-D3(BJ)": 1.85}, {"member": "e⁻ + Hf(NCO)4 → Hf(NCO)3 + NCO⁻", "ωB97M-V": 2.05, "PBE0-D3(BJ)": 2.08, "r²SCAN-D4": 2.1, "B2GP-PLYP-D3(BJ)": 2.13}], "agreement": {"margin": 0.05, "all methods": {"on_each_member's_sign": {"agree": 4, "disagree": 0}, "on_each_pair's_order": {"agree": 2, "disagree": 1, "too_close_to_tell": 3}}, "PBE0-D3(BJ) against ωB97M-V": {"on_each_member's_sign": {"agree": 4, "disagree": 0}, "on_each_pair's_order": {"agree": 4, "disagree": 0, "too_close_to_tell": 2}, "mean_difference": 0.123, "mean_absolute_difference_as_percent_of_the_mean_size": 6.7, "mean_absolute_difference_in_changes_between_members_as_percent_of_their_mean_size": 67.0}, "r²SCAN-D4 against ωB97M-V": {"on_each_member's_sign": {"agree": 4, "disagree": 0}, "on_each_pair's_order": {"agree": 2, "disagree": 1, "too_close_to_tell": 3}, "mean_difference": 0.198, "mean_absolute_difference_as_percent_of_the_mean_size": 10.7, "mean_absolute_difference_in_changes_between_members_as_percent_of_their_mean_size": 106.2}, "B2GP-PLYP-D3(BJ) against ωB97M-V": {"on_each_member's_sign": {"agree": 4, "disagree": 0}, "on_each_pair's_order": {"agree": 5, "disagree": 0, "too_close_to_tell": 1}, "mean_difference": 0.103, "mean_absolute_difference_as_percent_of_the_mean_size": 5.6, "mean_absolute_difference_in_changes_between_members_as_percent_of_their_mean_size": 22.3}, "CCSD(T) against ωB97M-V": {"on_each_member's_sign": {"agree": 2, "disagree": 0}, "on_each_pair's_order": {"agree": 1, "disagree": 0}, "mean_difference": -0.02, "mean_absolute_difference_as_percent_of_the_mean_size": 1.1, "mean_absolute_difference_in_changes_between_members_as_percent_of_their_mean_size": 20.0}}}, {"quantity": "the threshold at 0 K of dissociative ionisation, in eV", "methods_and_checks": ["A threshold is the least energy that an electron has to bring for the parts at rest, with no barrier or resonance calculated, and a negative one means that the step gives out energy. Single points in PySCF, in a triple-zeta basis with diffuse functions (quadruple zeta for CCSD(T)), on ωB97X-D3(BJ) structures, with a shared spin–orbit shift and, unless the value is vertical, zero-point energy. A member may never have been made. Each ion has the lowest form that any start reached. Other isomers weren't searched for, and may lie lower. The check that follows covers only the members that are marked as within it. On 16 measured thresholds of dissociative ionisation (of halomethanes, three hydrides and three carbonyls), ωB97M-V is off by a mean of 0.25 eV (2.1%), which passes the limit of 3% that was set beforehand, as do its trends."], "members": [{"member": "e⁻ + Hf(NCO) → Hf⁺ + NCO + 2 e⁻", "note": "In ωB97M-V, Hf⁺ is a mixture of spins (⟨S²⟩ is 0.91, against 0.75 for a pure doublet), and no energy is corrected for that. One determinant may give only part of the spin–orbit lowering of the free Hf⁺, so thresholds that produce it may be too high.", "ωB97M-V": 11.69, "PBE0-D3(BJ)": 11.82, "r²SCAN-D4": 11.77, "B2GP-PLYP-D3(BJ)": 11.91, "CCSD(T)": 11.75}, {"member": "e⁻ + Hf(NCO)2 → Hf(NCO)⁺ + NCO + 2 e⁻", "note": "In ωB97M-V, Hf(NCO)⁺ is a mixture of spins (⟨S²⟩ is 0.25, against 0.00 for a pure singlet), and no energy is corrected for that.", "ωB97M-V": 12.03, "PBE0-D3(BJ)": 12.02, "r²SCAN-D4": 11.99, "B2GP-PLYP-D3(BJ)": 12.26, "CCSD(T)": 12.19}, {"member": "e⁻ + Hf(NCO)3 → Hf(NCO)2⁺ + NCO + 2 e⁻", "ωB97M-V": 12.39, "PBE0-D3(BJ)": 12.33, "r²SCAN-D4": 12.35, "B2GP-PLYP-D3(BJ)": 12.51}, {"member": "e⁻ + Hf(NCO)4 → Hf(NCO)3⁺ + NCO + 2 e⁻", "ωB97M-V": 12.71, "PBE0-D3(BJ)": 12.65, "r²SCAN-D4": 12.63, "B2GP-PLYP-D3(BJ)": 12.89}], "agreement": {"margin": 0.05, "all methods": {"on_each_member's_sign": {"agree": 4, "disagree": 0}, "on_each_pair's_order": {"agree": 6, "disagree": 0}}, "PBE0-D3(BJ) against ωB97M-V": {"on_each_member's_sign": {"agree": 4, "disagree": 0}, "on_each_pair's_order": {"agree": 6, "disagree": 0}, "mean_difference": 0.0, "mean_absolute_difference_as_percent_of_the_mean_size": 0.5, "mean_absolute_difference_in_changes_between_members_as_percent_of_their_mean_size": 18.1}, "r²SCAN-D4 against ωB97M-V": {"on_each_member's_sign": {"agree": 4, "disagree": 0}, "on_each_pair's_order": {"agree": 6, "disagree": 0}, "mean_difference": -0.02, "mean_absolute_difference_as_percent_of_the_mean_size": 0.5, "mean_absolute_difference_in_changes_between_members_as_percent_of_their_mean_size": 14.0}, "B2GP-PLYP-D3(BJ) against ωB97M-V": {"on_each_member's_sign": {"agree": 4, "disagree": 0}, "on_each_pair's_order": {"agree": 6, "disagree": 0}, "mean_difference": 0.188, "mean_absolute_difference_as_percent_of_the_mean_size": 1.5, "mean_absolute_difference_in_changes_between_members_as_percent_of_their_mean_size": 10.8}, "CCSD(T) against ωB97M-V": {"on_each_member's_sign": {"agree": 2, "disagree": 0}, "on_each_pair's_order": {"agree": 1, "disagree": 0}, "mean_difference": 0.11, "mean_absolute_difference_as_percent_of_the_mean_size": 0.9, "mean_absolute_difference_in_changes_between_members_as_percent_of_their_mean_size": 29.4}}}, {"quantity": "the threshold at 0 K of dissociative attachment, with the electron on what remains, in eV", "methods_and_checks": ["A threshold is the least energy that an electron has to bring for the parts at rest, with no barrier or resonance calculated, and a negative one means that the step gives out energy. Single points in PySCF, in a triple-zeta basis with diffuse functions (quadruple zeta for CCSD(T)), on ωB97X-D3(BJ) structures, with a shared spin–orbit shift and, unless the value is vertical, zero-point energy. A member may never have been made. Each ion has the lowest form that any start reached. Other isomers weren't searched for, and may lie lower. Thresholds of attachment aren't checked against measurements."], "members": [{"member": "e⁻ + Hf(NCO)2 → Hf(NCO)⁻ + NCO", "ωB97M-V": 4.92, "PBE0-D3(BJ)": 4.76, "r²SCAN-D4": 4.71, "B2GP-PLYP-D3(BJ)": 5.1, "CCSD(T)": 4.89}, {"member": "e⁻ + Hf(NCO)3 → Hf(NCO)2⁻ + NCO", "ωB97M-V": 3.95, "PBE0-D3(BJ)": 4.14, "r²SCAN-D4": 4.26, "B2GP-PLYP-D3(BJ)": 4.16}, {"member": "e⁻ + Hf(NCO)4 → Hf(NCO)3⁻ + NCO", "ωB97M-V": 4.09, "PBE0-D3(BJ)": 4.2, "r²SCAN-D4": 4.25, "B2GP-PLYP-D3(BJ)": 4.27}], "agreement": {"margin": 0.05, "all methods": {"on_each_member's_sign": {"agree": 3, "disagree": 0}, "on_each_pair's_order": {"agree": 2, "disagree": 0, "too_close_to_tell": 1}}, "PBE0-D3(BJ) against ωB97M-V": {"on_each_member's_sign": {"agree": 3, "disagree": 0}, "on_each_pair's_order": {"agree": 3, "disagree": 0}, "mean_difference": 0.0467, "mean_absolute_difference_as_percent_of_the_mean_size": 3.5, "mean_absolute_difference_in_changes_between_members_as_percent_of_their_mean_size": 36.1}, "r²SCAN-D4 against ωB97M-V": {"on_each_member's_sign": {"agree": 3, "disagree": 0}, "on_each_pair's_order": {"agree": 2, "disagree": 0, "too_close_to_tell": 1}, "mean_difference": 0.0867, "mean_absolute_difference_as_percent_of_the_mean_size": 5.2, "mean_absolute_difference_in_changes_between_members_as_percent_of_their_mean_size": 53.6}, "B2GP-PLYP-D3(BJ) against ωB97M-V": {"on_each_member's_sign": {"agree": 3, "disagree": 0}, "on_each_pair's_order": {"agree": 3, "disagree": 0}, "mean_difference": 0.19, "mean_absolute_difference_as_percent_of_the_mean_size": 4.4, "mean_absolute_difference_in_changes_between_members_as_percent_of_their_mean_size": 3.1}}}]}